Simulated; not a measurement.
{"formula": "Sn3GeTe4", "space_group": "R3m", "property": "pair of antisites", "of": {"defect": "Ge and Sn on each other's sites", "charge": 0}, "method": {"name": "r²SCAN+rVV10 supercell, relaxed in a fixed cell", "program": "dft", "known_error": "It wasn't checked against measurement; in seven tests a larger cell changed it by up to 0.34 eV, and may change it by more where the two atoms aren't neighbours or leave their sites."}, "notes": ["Two nearby atoms of unlike elements, from among Ge, Sn and Te, were exchanged in a supercell of 64 atoms that repeats every 12.6 Å, and all atoms were relaxed in the fixed cell.", "Only the neutral defect was calculated, though in a crystal with a gap a charged one may cost less.", "An element's sites are numbered in the order in which the structure lists them.", "The values leave out spin–orbit coupling.", "The remaining notes are on the crystal's structure and ground state.", "The ground state's two gaps alone don't show whether spin–orbit coupling has inverted the bands.", "With spin–orbit coupling a gap in r²SCAN+rVV10 is usually too narrow, unless the bands are inverted, so it needn't be nearer the real one than the gap without."], "caution": "Some of these results are doubtful; see the notes after them.", "structure": {"cell": {"a": 8.819, "c": 11.111}, "sites": [["Sn", "9b", 0.1669, 0.8331, 0], ["Ge", "3a", 0, 0, 0.6442], ["Te", "3a", 0, 0, 0.1822], ["Te", "9b", 0.1613, 0.8387, 0.518]], "relaxed_in": "r²SCAN+rVV10", "starting_structure": "an ordered model of a disordered alloy, made by putting other elements into a structure from the Materials Project or the Crystallography Open Database and relaxing it with the learned potential PET-OMat"}, "values": {"energy_to_exchange_two_nearby_atoms_eV": -0.04}, "ground_state": {"method": "r²SCAN+rVV10", "program": "dft", "energy_above_hull_meV_per_atom": 19, "magnetic_order": "none"}, "notes_on_the_results": {"notes": ["The cheapest pair is Ge–Sn (4.42 Å), whose exchange takes −0.04 eV. Since that is below zero, the crystal is lower with some atoms exchanged than in this order.", "The mean distance to the atoms that were nearest to each site goes from 2.84 to 3.04 Å with Sn on Ge's site (3 Te) and from 3.15 to 3.09 Å with Ge on Sn's site (6 Te, which end at 2.85 to 3.34 Å).", "The crystal's gap in r²SCAN+rVV10 is 0.24 eV, and the swap leaves no level deep in it, and no free electrons or holes.", "A learned potential (PET-OMat) gave DFT its first guesses, and found no other low minimum by pushing the atoms around this pair, leaving aside any in which it goes back. Also relaxed: Ge–Sn (4.70 Å), 0.01 eV higher; Ge–Sn (4.29 Å), 0.01 eV higher. Further pairs were relaxed only with that potential, which puts Ge–Te2 (2.84 Å), Sn–Te2 (3.07 Å), Sn–Te1 (3.05 Å) and 5 more higher, though it can misrank them.", "The remaining notes are on the crystal's structure and ground state.", "In r²SCAN+rVV10, a gap as narrow as this crystal's is often half the real one, or less."]}, "run_times": {"this_property": ["The learned potential PET-OMat, relaxations of a supercell with an antisite pair (64 atoms, 11 defect positions): 36 s on 16 vCPUs (AMD EPYC).", "r²SCAN+rVV10 relaxation in a fixed cell (64 atoms, 9 k-points, 5 steps): 95 s on 16 vCPUs (AMD EPYC).", "r²SCAN+rVV10 relaxation in a fixed cell, 3 runs (64 atoms, 9 k-points): from 5 s (5 steps) to 5 s (4 steps) on one H100 GPU, summing to 15 s.", "r²SCAN+rVV10 single point, 6 runs (64 atoms): from 64 s (9 k-points, spin-polarised) to 2.7 min (3×3×3 k-mesh) on 16 vCPUs (AMD EPYC), summing to 9.9 min.", "r²SCAN+rVV10 single point, 3 runs (64 atoms, 9 k-points, spin-polarised): 5 to 6 s each on one H100 GPU, summing to 17 s.", "r²SCAN+rVV10 single point, 2 runs (8 atoms): 7 s (72 k-points) and 18 s (6×6×6 k-mesh) on 4 vCPUs (AMD EPYC).", "Together these used 3.2 vCPU-hours and 32 s of an H100.", "Its runs, timed or not, include those on the perfect crystal."]}}